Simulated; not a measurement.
{"formula": "Sc3CuSn3", "space_group": "C2/m", "property": "relaxed structure and formation energy", "method": {"name": "r²SCAN", "program": "dft", "known_error": "On alloys and other crystals with few anions or none in our tests, it missed measured formation enthalpies by 0.05 eV per atom and volumes by 1.5% on average. Its competing phases and elements may have used any of our builds. Put on one zero, their energies agreed within 0.13 meV per atom in nine of ten, but about one magnetic run in fifty ended in another state."}, "notes": ["The values with spin–orbit coupling rest on a further run, with no atom moved and the spins started along c. All the others leave it out.", "The hull is built from a list of measured and predicted phases of these elements, in the same method. Most of those were relaxed by a learned potential and then loosely by DFT, which in a few left the potential's cell as it was.", "In our tests the cohesive energies of 22 transition metals missed by 0.4 eV per atom on average, and a compound carries its elements' errors in proportion.", "The states at the Fermi level are averaged over about 0.1 eV.", "A label such as Sc1 counts that element's sites, in the structure's order.", "The formation energy is relative to hcp Sc (ferromagnetic in r²SCAN, unlike the real metal; the moments lower that metal by about 40 meV per Sc atom), fcc Cu and grey Sn.", "Our list of phases has no other structure of this formula, so none was compared.", "r²SCAN puts grey tin, the reference for Sn, about 0.1 eV per atom too far below white tin, the metal (against the real difference in Mehl et al., arXiv:2010.07168). So a metal's formation energy can be about 0.1 eV too high for each Sn atom, as our fit to measured intermetallics also finds, with a wide scatter. That changes its energy above the hull only where elemental Sn is a competing phase."], "caution": "Some of these results are doubtful; see the notes after them.", "values": {"formation_energy_eV_per_atom": -0.575, "energy_above_hull_meV_per_atom": 83, "cohesive_energy_eV_per_atom": 4.25, "band_gap_eV": 0.0, "states_at_fermi_level_per_eV_per_atom": 0.58, "unenhanced_sommerfeld_coefficient_mJ_per_K2_per_mol_of_atoms": 1.37, "density_g_per_cm3": 6.05, "volume_Å3_per_atom": 21.75, "magnetic_order": "ferromagnetic", "kind_of_order_is_decided_in_this_method": false, "net_moment_μB_per_formula_unit": 0.24, "formation_energy_with_spin_orbit_eV_per_atom": -0.576, "band_gap_with_spin_orbit_eV": 0.0, "states_at_fermi_level_with_spin_orbit_per_eV_per_atom": 0.58, "dimensions_of_bonding": 3, "is_polar": false, "nearest_neighbours_Å": {"Cu–Sn": 2.55, "Sc–Sn": 2.89}, "neighbours": {"Sc1": "7 Sn at 2.97 to 3.29 Å, 4 Cu (2 at 2.99, 1 at 3.23 and 1 at 3.49 Å) and 2 Sc at 3.49 and 3.51 Å", "Sc2": "7 Sn at 2.89 to 3.24 Å and 2 Sc at 3.42 Å", "Sc3": "6 Sn (1 at 2.97, 3 at 2.98 and 2 at 3.18 Å), 2 Cu at 3.05 Å and 2 Sc at 3.42 and 3.49 Å", "Cu": "4 Sn (2 at 2.55, 1 at 2.59 and 1 at 2.72 Å) and 5 Sc (2 at 2.99, 2 at 3.05 and 1 at 3.23 Å)", "Sn1": "3 Cu (2 at 2.55 and 1 at 2.72 Å), 1 Sn at 2.98 Å and 6 Sc at 2.98 to 3.29 Å", "Sn2": "7 Sc at 2.89 to 3.24 Å and 2 Sn at 2.94 and 3.00 Å", "Sn3": "1 Cu at 2.59 Å, 1 Sn at 2.94 Å and 7 Sc (3 at 2.97, 2 at 3.00 and 2 at 3.18 Å)"}, "shortest_distances_of_other_pairs_Å": {"Cu–Cu": 3.81}, "lowest_mixture_of_other_formulas": [{"formula": "ScSn", "space_group": "I4_1/amd", "share_of_atoms": 0.571, "formation_energy_eV_per_atom": -0.695, "structure_is_by_analogy": true}, {"formula": "ScCuSn", "space_group": "F-43m", "share_of_atoms": 0.429, "formation_energy_eV_per_atom": -0.607, "structure_is_by_analogy": true}], "energy_above_that_mixture_meV_per_atom": 83}, "structure": {"cell": {"a": 10.665, "b": 4.265, "c": 14.117, "beta": 108.45}, "sites": [["Sc", "4i", 0.0291, 0, 0.3843], ["Sc", "4i", 0.0932, 0, 0.9212], ["Sc", "4i", 0.2288, 0, 0.2301], ["Cu", "4i", 0.2744, 0, 0.6165], ["Sn", "4i", 0.3542, 0, 0.4514], ["Sn", "4i", 0.365, 0, 0.9237], ["Sn", "4i", 0.4907, 0, 0.7661]], "relaxed_in": "r²SCAN", "before_relaxation": {"source": "a guess, made by putting other elements into a known structure and scaling its cell", "space_group": "C2/m", "cell": {"a": 10.725, "b": 4.323, "c": 13.968, "beta": 109.77}, "sites": [["Sc", "4i", 0.0278, 0, 0.3796], ["Sc", "4i", 0.0995, 0, 0.9225], ["Sc", "4i", 0.2379, 0, 0.2241], ["Cu", "4i", 0.2635, 0, 0.6055], ["Sn", "4i", 0.3658, 0, 0.4502], ["Sn", "4i", 0.3732, 0, 0.9243], ["Sn", "4i", 0.4774, 0, 0.7678]]}}, "notes_on_the_results": {"notes": ["DFT reaches this structure both by itself and after a learned potential has taken the relaxation's first steps. No distortion of lower symmetry was looked for, except any that an order of spins or orbitals brings, so the crystal may be unstable against one.", "The magnetic order is undecided, since the lowest states are too close to rank with confidence. DFT often gives a metal weak moments that the real one lacks, so this one's may not be real."]}, "run_times": {"relaxation_and_ground_state": ["The learned potential PET-MAD, first guess at the structure, which DFT may not use (14 atoms): 10 s on 4 vCPUs (AMD EPYC).", "r²SCAN single point, 3 runs (14 atoms): from 33 s (120 k-points, light settings) to 51 s (36 k-points, spin-polarised) on 4 vCPUs (Intel Xeon), summing to 2.2 min.", "r²SCAN single point, 10 runs: from 9 s (14 atoms, 120 k-points, spin-polarised, light settings) to 68 s (28 atoms, 60 k-points, spin-polarised, light settings) on 16 vCPUs, summing to 4.1 min.", "r²SCAN relaxation, 2 runs (14 atoms, spin-polarised): 15 s (54 k-points, 5 steps) and 23 s (144 k-points, 6 steps) on 16 vCPUs (AMD EPYC).", "r²SCAN single point with band energies (14 atoms, 288 k-points, bands at 236 k-points, spin-polarised): 52 s on 16 vCPUs (AMD EPYC).", "r²SCAN single point with density of states (14 atoms, 98 k-points, 784-point k-mesh for the density of states, spin-polarised): 31 s on 16 vCPUs (Intel Xeon).", "r²SCAN+SOC single point with density of states (14 atoms, 98 k-points, 784-point k-mesh for the density of states): 79 s on 16 vCPUs (AMD EPYC).", "Together these used 2.1 vCPU-hours."]}}